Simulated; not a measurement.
{"formula": "GeNb2Te4", "space_group": "P2_1/c", "property": "point defect", "of": {"defect": "Ge vacancy"}, "method": {"name": "HSE06 supercell at one k-point, with the atoms held where r²SCAN+rVV10 left them after a search in PBEsol, and corrected for its size", "program": "VASP 6.6.1, with our DFT code for the band gap and the permittivities, and pydefect 0.10.1 for the correction", "known_error": "This sort of defect wasn't checked systematically, but donors' levels deeper than 0.1 eV were 0.3 eV from measured ones on average, and anion vacancies' 0.5 eV; those tests had no host whose gap r²SCAN closes."}, "notes": ["Charges from +2 to −2 were calculated, in a supercell of 56 atoms whose images lie 10.3 Å apart. There, at one mean-value k-point, away from Γ, VASP relaxed eleven defect structures with PBEsol, and then, with r²SCAN+rVV10, the best at each charge that the defect held. A relaxation stops, often at its first step in the second functional, once it is predicted to gain under 4 meV more in the first or 8 meV in the second, and that gain is counted. One that runs out of steps may have up to 50 meV left. The size correction (after Kumagai and Oba) uses a static permittivity of 10 to 24 by axis, from our DFT code's perturbation theory with r²SCAN. That functional gives this crystal a direct gap of only 0.33 eV, so the permittivity is a rough one, from a coarse k-mesh that avoids the points of high symmetry."], "caution": "Some of these results are doubtful; see the notes after them.", "values": {"host_band_gap_eV": 0.24, "stable_charges": [0, -1], "further_charges_may_be_stable": true, "transition_levels": [{"charges": "0/-1", "above_valence_band_eV": null, "below_conduction_band_eV": null}]}, "structure": {"cell": {"a": 6.483, "b": 7.947, "c": 15.053, "beta": 107.4}, "sites": [["Ge", "4e", 0.25, 0.1253, 0.2495], ["Nb", "4e", 0.144, 0.715, 0.7499], ["Nb", "4e", 0.3558, 0.0344, 0.7503], ["Te", "4e", 0.0564, 0.011, 0.3813], ["Te", "4e", 0.1266, 0.5112, 0.3819], ["Te", "4e", 0.3733, 0.7387, 0.1185], ["Te", "4e", 0.4447, 0.241, 0.1182]], "relaxed_in": "r²SCAN+rVV10", "starting_structure": "a calculated one from the Materials Project"}, "ground_state": {"method": "r²SCAN+rVV10", "program": "our DFT code", "energy_above_hull_meV_per_atom": 0, "magnetic_order": "none"}, "notes_on_the_results": {"notes": ["VASP then ran HSE06 on three of the defect's structures and on the perfect cell, with the atoms held. Those are the states that were stable in r²SCAN or might become so, and the hybrid hasn't tested any other charge. The valence-band top is the perfect cell's highest level, moved by r²SCAN's step from its k-point to the true top, and the gap of 0.2 eV is HSE06's by our DFT code. Spin–orbit coupling is left out, and may narrow that gap by up to a few tenths of an eV.", "As the Fermi level rises through the gap, the defect's charge goes from 0 to −1. (0/−1) isn't settled: at a charge of 0, a further hole may well be held like the one before it, but this method can't show by how much. It isn't known whether the defect can turn positive.", "Counting from the valence-band top, the study from r²SCAN+rVV10's energies, in the same gap, has (0/−1) not settled.", "At a charge of −1, with one unpaired electron and 84% of the atoms' spin on eight Nb, its 4 nearest Nb (at first 2.79 to 2.85 Å away) move by under 0.05 Å on average, and its 4 nearest Te (at first 2.80 Å away) move about 0.1 Å inwards.", "These further numbers aren't settled. By HSE06's own states, at 0, −1 and −2, (0/−1) lies 0.02 eV inside the valence band.", "The remaining notes are on the crystal's structure and ground state.", "The ground state's band edges weren't searched for again with spin–orbit coupling, so its gap with that may be too wide.", "In r²SCAN+rVV10, a gap as narrow as this crystal's is often half the real one, or less."]}, "run_times": {"this_property": ["Our DFT code, r²SCAN single point, 2 runs (28 atoms): 11 s (18 k-points) and 24 s (60 k-points) on 16 vCPUs.", "Our DFT code, r²SCAN single point with band energies, 2 runs (28 atoms, 36 k-points): 84 s (bands at 14 k-points) and 2.0 min (bands at 92 k-points) on 4 vCPUs (Intel Xeon).", "Our DFT code, HSE06 single point with band energies, 2 runs (28 atoms, 16 k-points): 5.4 min (bands at 1 k-point) and 6.4 min (bands at 5 k-points) on 32 vCPUs (AMD EPYC).", "Our DFT code, HSE06 single point (28 atoms, 16 k-points): 6.3 min on 32 vCPUs (AMD EPYC).", "Our DFT code, r²SCAN single point with band energies (28 atoms, 30 k-points, bands at 4 k-points): 15 s on 16 vCPUs (AMD EPYC).", "Our DFT code, r²SCAN DFPT permittivity and Born charges with their ground state (28 atoms, 18 k-points): 22 min on 16 vCPUs (AMD EPYC).", "Our DFT code, r²SCAN DFPT Γ-point phonons with their ground state (28 atoms, 18 k-points): 3.6 h on 16 vCPUs (AMD EPYC).", "pydefect, finite-size charge corrections, 13 runs: 2 to 3 s each on 4 vCPUs, summing to 32 s.", "Its runs, timed or not, include those on the perfect crystal, and the semilocal search for the defect's structures."]}}